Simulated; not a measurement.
{"formula": "AuSb2", "space_group": "Pa-3", "property": "shifts of the vibrations at Γ with pressure", "method": {"name": "harmonic modes at Γ, from force constants by perturbation theory in r²SCAN, in cells with 2% less and more volume, with the shape and atoms relaxed", "program": "The DFT code, with our own scripts for the modes and their slopes", "known_error": "In our only test on a metal, Sb, the slope was nearly twice the measured one, while in 14 insulators without moments, half of 62 measured slopes, all under 10 cm⁻¹ per GPa, were met within 0.4."}, "notes": ["A Grüneisen parameter is −d ln ν/d ln V, and a slope is that times the frequency over the bulk modulus, both at zero pressure and 0 K.", "Under 50 cm⁻¹ neither a Grüneisen parameter nor a slope counts as a value, since a small error in the forces can change them much.", "In our tests, two codes' Grüneisen parameters differed by up to 0.15 for lines above 170 cm⁻¹, and mostly by up to 0.4 for those from 90 to 150, and none under 90 was compared. For a line near 90 cm⁻¹ that pressure softens fast, they were −5.9 and −4.4.", "In our tests on 20 non-magnetic metals in r²SCAN, 1.5 times the k-points along each axis changed the highest line's Grüneisen parameter by 3% or less in 18, and by 10 and 14% in the other two.", "The k-points can move a metal's low modes far: in our tests a denser mesh raised one by half in one metal, and made a large imaginary one real in another.", "The values leave out spin–orbit coupling."], "caution": "Some of these results are doubtful; see the notes after them.", "structure": {"cell": {"a": 6.734}, "sites": [["Au", "4a", 0, 0, 0], ["Sb", "8c", 0.3764, 0.3764, 0.3764]], "relaxed_in": "r²SCAN", "starting_structure": "a measured one from the Crystallography Open Database"}, "values": {"highest_mode_slope_cm-1_per_GPa": 2.4, "highest_mode_gruneisen_parameter": 1.2, "least_gruneisen_parameter_of_modes_from_50_cm-1": 0.2, "modes": [{"frequency_cm-1": 47, "symmetry": "Tu", "allowed_in": "infrared", "gruneisen_parameter": null, "slope_cm-1_per_GPa": null, "kinetic_energy_and_motion": "Sb 65%, Au 35%"}, {"frequency_cm-1": 52, "symmetry": "Au", "allowed_in": "neither Raman nor infrared", "gruneisen_parameter": 1.1, "slope_cm-1_per_GPa": 0.7, "kinetic_energy_and_motion": "Sb 72%, Au 28%"}, {"frequency_cm-1": 58, "symmetry": "Eu", "allowed_in": "neither Raman nor infrared", "gruneisen_parameter": 0.4, "slope_cm-1_per_GPa": 0.3, "kinetic_energy_and_motion": "Au 64%, Sb 36%"}, {"frequency_cm-1": 69, "symmetry": "Tu", "allowed_in": "infrared", "gruneisen_parameter": 0.2, "slope_cm-1_per_GPa": 0.1, "kinetic_energy_and_motion": "Au 69%, Sb 31%"}, {"frequency_cm-1": 104, "symmetry": "Au", "allowed_in": "neither Raman nor infrared", "gruneisen_parameter": 1.7, "slope_cm-1_per_GPa": 2.1, "kinetic_energy_and_motion": "Au 72%, Sb 28%"}, {"frequency_cm-1": 110, "symmetry": "Tu", "allowed_in": "infrared", "gruneisen_parameter": 2.0, "slope_cm-1_per_GPa": 2.8, "kinetic_energy_and_motion": "Au 79%, Sb 21%"}, {"frequency_cm-1": 111, "symmetry": "Eg", "allowed_in": "Raman", "gruneisen_parameter": 2.2, "slope_cm-1_per_GPa": 3.1, "kinetic_energy_and_motion": "Sb 100%; stretches Au–Sb"}, {"frequency_cm-1": 115, "symmetry": "Tg", "allowed_in": "Raman", "gruneisen_parameter": 2.2, "slope_cm-1_per_GPa": 3.0, "kinetic_energy_and_motion": "Sb 100%; stretches Au–Sb"}, {"frequency_cm-1": 139, "symmetry": "Tu", "allowed_in": "infrared", "gruneisen_parameter": 2.4, "slope_cm-1_per_GPa": 4.2, "kinetic_energy_and_motion": "Sb 59%, Au 41%; stretches Au–Sb"}, {"frequency_cm-1": 145, "symmetry": "Tg", "allowed_in": "Raman", "gruneisen_parameter": 1.9, "slope_cm-1_per_GPa": 3.3, "kinetic_energy_and_motion": "Sb 100%"}, {"frequency_cm-1": 148, "symmetry": "Eu", "allowed_in": "neither Raman nor infrared", "gruneisen_parameter": 2.5, "slope_cm-1_per_GPa": 4.6, "kinetic_energy_and_motion": "Sb 64%, Au 36%; stretches Au–Sb"}, {"frequency_cm-1": 153, "symmetry": "Tu", "allowed_in": "infrared", "gruneisen_parameter": 2.4, "slope_cm-1_per_GPa": 4.4, "kinetic_energy_and_motion": "Sb 68%, Au 32%; stretches Au–Sb"}, {"frequency_cm-1": 154, "symmetry": "Ag", "allowed_in": "Raman", "gruneisen_parameter": 1.1, "slope_cm-1_per_GPa": 2.0, "kinetic_energy_and_motion": "Sb 100%; stretches Sb–Sb"}, {"frequency_cm-1": 161, "symmetry": "Tg", "allowed_in": "Raman", "gruneisen_parameter": 1.2, "slope_cm-1_per_GPa": 2.4, "kinetic_energy_and_motion": "Sb 100%; stretches Sb–Sb"}], "bulk_modulus_GPa": 81}, "ground_state": {"method": "r²SCAN", "program": "dft", "energy_above_hull_meV_per_atom": 0, "magnetic_order": "none"}, "notes_on_the_results": {"notes": ["If it's really a metal, free electrons largely hide the infrared lines.", "A separate calculation of its harmonic spectrum, by frozen waves, found no imaginary mode at its own wavevectors."]}, "run_times": {"this_property": ["r²SCAN relaxation in a fixed cell, 3 runs (12 atoms, 432 k-points, 3 steps): 14 to 16 s each on 16 vCPUs (AMD EPYC), summing to 45 s.", "r²SCAN DFPT Γ-point phonons with their ground state, 3 runs (12 atoms, 432 k-points): 12 to 13 min each on 16 vCPUs (AMD EPYC), summing to 37 min.", "Together these used 10 vCPU-hours."]}}